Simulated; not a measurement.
{"formula": "Ba5CaTe6", "space_group": "C2/m", "property": "lattice thermal conductivity", "of": {"temperature_K": 300}, "method": {"name": "the phonons' Boltzmann equation with three-phonon, four-phonon and isotope scattering, and wave-like tunnelling between branches, on forces from r²SCAN+rVV10", "program": "The DFT code, phono3py 4.13 and FourPhonon 1.3, with our own scripts for the force constants", "known_error": "In our test of r²SCAN near 300 K on 44 crystals that are bonded in three dimensions, it lay typically 13% above single crystals' measured values and 50% above polycrystals', and one in ten was off by a factor of 2."}, "notes": ["Ba and Ca are ordered here on sites with like surroundings, over which a real sample may mix them at random. The conductivity is the ordered model's. Scattering by disorder is left out, so the disordered alloy's may be several times lower, above all where it mixes unlike masses.", "The conductivity is a mean over directions, for the perfect lattice as it is at 0 K, whether or not that survives to this temperature.", "The force constants were fitted to the forces in 118 randomly displaced supercells, with Born charges found by perturbation theory with r²SCAN.", "The strongest bonds set the cubic forces' share, which says little of a loosely held atom.", "The carriers' medians are weighted by the heat that each mode carries, and that of the free path needn't be the product of the other two. These medians follow whichever modes still carry the heat, so more scattering can raise them.", "Branches are counted from the lowest at each wavevector.", "The phonons' mesh has 810 wavevectors, and a listed mode's share of the heat is that of all its equivalent wavevectors together. The modes nearest Γ also stand for the longer waves that the mesh misses, so their shares, and those of the lowest frequencies, depend on the mesh.", "Tunnelling between branches is in the conductivity, and is left out of the shares of the heat and of the medians.", "An element's sites are numbered in the order in which the structure lists them.", "Wavevectors q are in the reciprocal axes of the conventional cell. After ≡ comes the shortest equivalent one.", "The values leave out spin–orbit coupling.", "The remaining notes are on the crystal's structure and ground state.", "The gap in r²SCAN+rVV10 is typically 20 to 30% too narrow, by our tests.", "With spin–orbit coupling a gap in r²SCAN+rVV10 is usually too narrow, so it needn't be nearer the real one than the gap without."], "values": {"conductivity_W_per_m_K": 3.5, "conductivity_by_axis_W_per_m_K": {"a": 3.6, "b": 3.3, "c": 3.6}, "principal_conductivities_W_per_m_K": [3.2, 3.3, 3.8], "isotopically_pure_conductivity_W_per_m_K": 3.5, "conductivity_in_100_nm_grains_W_per_m_K": 2.4, "conductivity_by_axis_within_one_100_nm_grain_W_per_m_K": {"a": 2.5, "b": 2.2, "c": 2.5}, "frequency_below_which_heat_is_carried_in_100_nm_grains_cm-1": {"50%": 46, "90%": 83}, "percent_of_heat_by_the_lowest_three_branches_in_100_nm_grains": 49, "lattice_thermal_diffusivity_mm2_per_s": 3.5, "isochoric_heat_capacity_MJ_per_m3_K": 0.99, "heat_carriers": {"median_free_path_nm": 30, "median_speed_km_per_s": 1.6, "median_lifetime_ps": 16, "percent_of_heat_capacity_that_carries_half_the_heat": 3.3}, "frequency_below_which_heat_is_carried_cm-1": {"50%": 37, "90%": 74}, "percent_of_heat_by_frequency_cm-1": {"0 to 10": 6, "10 to 20": 16, "20 to 30": 15, "30 to 40": 16, "40 to 50": 14, "50 to 60": 11, "60 to 70": 8, "70 to 80": 4, "80 to 90": 4, "over 90": 4}, "percent_of_heat_by_branch": {"1": 31, "2": 17, "3": 15, "4": 4, "5": 4, "6": 4, "7 to 36": 26}, "modes_that_carry_the_most_heat": [{"branch": 1, "at": "q = (0, 1/5, 0)", "equivalent_wavevectors": 2, "frequency_cm-1": 7, "speed_km_per_s": 1.6, "lifetime_ps": 930, "percent_of_heat": 2.7}, {"branch": 2, "at": "q = (1/9, 0, −1/9)", "equivalent_wavevectors": 2, "frequency_cm-1": 8, "speed_km_per_s": 1.5, "lifetime_ps": 660, "percent_of_heat": 1.8}, {"branch": 1, "at": "q = (1/9, 0, −1/9)", "equivalent_wavevectors": 2, "frequency_cm-1": 8, "speed_km_per_s": 1.5, "lifetime_ps": 660, "percent_of_heat": 1.8}, {"branch": 1, "at": "q = (0, 1/5, 1/9)", "equivalent_wavevectors": 4, "frequency_cm-1": 10, "speed_km_per_s": 1.7, "lifetime_ps": 290, "percent_of_heat": 1.6}, {"branch": 1, "at": "q = (1/9, 1/5, 0)", "equivalent_wavevectors": 4, "frequency_cm-1": 10, "speed_km_per_s": 1.7, "lifetime_ps": 280, "percent_of_heat": 1.6}, {"branch": 3, "at": "q = (0, 0, 1/9)", "equivalent_wavevectors": 2, "frequency_cm-1": 15, "speed_km_per_s": 3.1, "lifetime_ps": 130, "percent_of_heat": 1.4}, {"branch": 3, "at": "q = (1/9, 0, 0)", "equivalent_wavevectors": 2, "frequency_cm-1": 15, "speed_km_per_s": 3.1, "lifetime_ps": 120, "percent_of_heat": 1.4}, {"branch": 1, "at": "q = (1/9, 1/5, 1/9)", "equivalent_wavevectors": 4, "frequency_cm-1": 14, "speed_km_per_s": 1.5, "lifetime_ps": 280, "percent_of_heat": 1.0}], "heat_capacity_weighted_anharmonic_linewidth_percent_of_frequency": 1.5, "cubic_forces_at_classical_thermal_displacements_percent_of_harmonic": 21, "four_phonon_percent_of_heat_carrying_phonons_scattering": 11, "tunnelling_percent_of_conductivity": 7}, "structure": {"cell": {"a": 8.469, "b": 14.666, "c": 8.464, "beta": 109.54}, "sites": [["Ba", "2a", 0, 0, 0], ["Ba", "4g", 0, 0.3306, 0], ["Ba", "4h", 0, 0.1658, 0.5], ["Ca", "2d", 0, 0.5, 0.5], ["Te", "4i", 0.2625, 0, 0.7427], ["Te", "8j", 0.2396, 0.3404, 0.7407]], "relaxed_in": "r²SCAN+rVV10", "starting_structure": "a calculated one from the Alexandria database"}, "ground_state": {"method": "r²SCAN+rVV10", "program": "dft", "energy_above_hull_meV_per_atom": 24, "magnetic_order": "none"}, "notes_on_the_results": {"notes": ["The direction of the lowest principal value lies 35° from the normal to b and c.", "The conductivity would be 14% higher without four-phonon scattering, and 1% lower in the relaxation-time approximation.", "Our own correction for the longest sound waves, which phono3py's mesh samples poorly, gives 7% of the conductivity.", "The grains' walls are taken to scatter every phonon. The conductivity in grains includes 0.23 W/(m K) of tunnelling, which was calculated again with the walls' scattering added to the modes' widths. The values by axis within one grain include tunnelling.", "Tunnelling isn't calculated again for the mean values without four-phonon scattering and with one isotope of each element, but is held at 0.23 W/(m K).", "By the fitted force constants, the lowest optical mode at Γ is 57 cm⁻¹, with 50% of its kinetic energy on Ba (29% on Ba2 and 21% on Ba3) and 50% on Te (49% on Te2); and the lowest mode of the waves that double the cell, at the zone-boundary point q = (1, 0, 0) ≡ (0, 1, 0), is 33 cm⁻¹, with 54% of its kinetic energy on Ba (28% on Ba3 and 27% on Ba2) and 46% on Te (46% on Te2). Under 40 cm⁻¹ the fit can be off by tens of cm⁻¹, and can hide a weak instability. A mode can be low because its atoms are heavy, so these shares needn't show which atom is held most loosely.", "A separate calculation of its harmonic spectrum, by frozen waves, found no imaginary mode at its own wavevectors."]}, "run_times": {"this_property": ["Drawing of randomly displaced supercells: 1 s on 4 vCPUs (AMD EPYC).", "r²SCAN+rVV10 single point, 122 runs: from 8 s (36 atoms, 4 k-points) to 51 s (60 atoms, 12 k-points) on 16 vCPUs (AMD EPYC), summing to 34 min.", "r²SCAN DFPT permittivity and Born charges with their ground state (12 atoms, 36 k-points, further k-points of its own for the field's response): 47 s on 16 vCPUs (AMD EPYC).", "phono3py and FourPhonon, phonon Boltzmann transport with three-phonon scattering and randomly sampled four-phonon processes, after a fit of force constants to given forces (12 atoms, 810 three-phonon q-points): 7.3 min on 16 vCPUs (AMD EPYC).", "Together these used 11 vCPU-hours."]}}